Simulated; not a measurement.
{"formula": "SrCaCu2O4", "space_group": "I4/mmm", "property": "orbital make-up of the electronic states", "method": {"name": "r²SCAN+U (U = 3 eV on Cu), with Löwdin's projections of the states", "program": "our DFT code", "known_error": "In our tests on eleven compounds of Cr to Ni, VASP's U, which acts on other orbitals than our DFT code's, gave the d states 1 to 9 points more of the valence edge, in one made the lowest empty state another band's, and moved the d states' centre up by up to 0.4 eV and the anion's p down by up to 0.6 in the five where those were compared, while another choice of orbitals often changes a share by 10 to 60% of itself."}, "notes": ["Our DFT code projects the states on free atoms' orbitals, made orthogonal by Löwdin's method, and our own script averages over energy, so counts and shares are approximate.", "A shell's centre is the mean energy of the middle 80% of its filled states, over all its element's atoms, and its marks are the means around their 10% and 90% points. Its count includes its share of the bonds, so a formally empty shell has one too.", "What a shell has below the lowest energy that is counted, as in the 2s bands of N, O and F, is left out, so its count can be short.", "Energies are from the valence-band top, and states are counted down to −12 eV. A shell may have gaps between its marks, so its centre is a mean and needn't be a level. Weight in a distant band can pull a mark far out, and the centre too.", "The U lowers the filled states of the shell that it acts on and raises the empty ones, so these figures depend on its size.", "The shares of the highest filled and the lowest empty state are means over any states that are degenerate with them. Those within 0.3 eV can differ, since a flatter band nearby can outweigh that state.", "The rest of the states lies in shells that aren't named, such as most elements' outer s, or in no orbital, as between the atoms. Most metals' empty p shells aren't projected on, so their neighbours' counts and shares take in part of that weight.", "The empty d shells of Sr and Ca are projected on for the shares, and not for the counts.", "The d shells of Sr and Ca are wide enough to take in part of the neighbours' states, so their weight in the filled states can be too high.", "The remaining notes are on the crystal's structure and ground state.", "In our tests on ten oxides and oxychlorides of divalent Cu, the gap in r²SCAN with a U missed measured ones by 0.4 eV on average, and was from 1.0 too narrow to 0.4 too wide.", "r²SCAN+U can choose the wrong magnetic order, or give one to a crystal that really has none."], "caution": "The crystal's structure or ground state is in some doubt; see the notes after the results.", "values": {"filled_shells": {"Cu 3d": {"electrons_per_atom": 9.2, "centre_eV": -4.08, "lower_mark_eV": -5.5, "upper_mark_eV": -1.8}, "O 2p": {"electrons_per_atom": 5.3, "centre_eV": -2.42, "lower_mark_eV": -5.3, "upper_mark_eV": -0.8}}, "shares_within_0.3_eV_of_the_valence_band_top_percent": {"O 2p": 77, "Cu 3d": 19, "the rest": 4}, "shares_within_0.3_eV_of_the_conduction_band_bottom_percent": {"Cu 3d": 65, "O 2p": 17, "the rest": 17}, "shares_of_the_highest_filled_state_percent": {"O 2p": 79, "Cu 3d": 18, "the rest": 3}, "shares_of_the_lowest_empty_state_percent": {"Cu 3d": 67, "O 2p": 12, "Sr 4d": 1, "the rest": 20}}, "structure": {"cell": {"a": 5.501, "c": 6.604}, "sites": [["Sr", "2a", 0, 0, 0], ["Ca", "2b", 0, 0, 0.5], ["Cu", "4d", 0, 0.5, 0.25], ["O", "8f", 0.25, 0.25, 0.25]], "relaxed_in": "r²SCAN+U (U = 3 eV on Cu)", "starting_structure": "a calculated one from the Alexandria database"}, "ground_state": {"method": "r²SCAN+U", "program": "our DFT code", "energy_above_hull_meV_per_atom": 29, "magnetic_order": "antiferromagnetic"}, "notes_on_the_results": {"notes": ["The remaining notes are on the crystal's structure and ground state.", "In rougher runs, whose k-points may differ, another magnetic order has nearly the lowest one's energy, and a gap in r²SCAN+U that is about 0.4 eV narrower.", "The electrons with a U may settle in several states, and this is the lowest that a search found in this cell."]}, "run_times": {"this_property": ["Our DFT code, r²SCAN+U single point with density of states, 2 runs (8 atoms, 8×8×8 k-mesh, 14×14×14 k-mesh for the density of states, spin-polarised): 38 to 46 s each on 16 vCPUs (AMD EPYC).", "Of these, the runs added for the analysis of the shells (methods run: r²SCAN+U) used 12 vCPU-minutes.", "Of these, the runs added for the analysis of the band edges (methods run: r²SCAN+U) used 10 vCPU-minutes.", "A calculation may also rest on runs that weren't added for it."]}}